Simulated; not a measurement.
{"formula": "CaPdSi", "space_group": "P2_1/c", "property": "surface energy and work function", "of": {"face": "(0 1 0)", "termination": "CaPdSi, with CaPdSi at 1.38 Å beneath it as cut"}, "method": {"name": "r²SCAN on a slab", "program": "dft", "known_error": "In our r²SCAN tests, work functions were 0.2 eV too low on average and up to 0.7 (37 faces of 16 crystals), and five elements' mean surface energies within 21% of measurement; compounds' are untested."}, "notes": ["The surface stress is rough: in our test on one face of a metal, it went from 0.8 to 1.9 N/m with the mesh and the thickness.", "The cut breaks 14.7 Ca–Pd (2.92 to 3.29 Å), 14.7 Ca–Si (3.08 to 3.17 Å) and 4.9 Pd–Si (2.41 Å) bonds per nm², for the two new faces together.", "The slab is bare and stoichiometric. A learned potential (PET-OMat) chose its cut and starting positions, from which r²SCAN relaxed it. A reconstruction may have been missed, and no other thickness was tried."], "caution": "The crystal's structure or ground state is in some doubt; see the notes after the results.", "structure": {"cell": {"a": 5.883, "b": 5.752, "c": 7.767, "beta": 116.54}, "sites": [["Ca", "4e", 0.2038, 0.1284, 0.3845], ["Pd", "4e", 0.3862, 0.6121, 0.3119], ["Si", "4e", 0.2184, 0.6191, 0.5464]], "relaxed_in": "r²SCAN", "starting_structure": "a calculated one from the Materials Project", "slab": {"atoms": 24, "thickness_A": 11.5, "surface_cell": {"a": 5.88, "b": 7.36, "gamma": 70.9}}}, "values": {"surface_energy_J_per_m2": 1.21, "work_function_eV": 3.47, "tensile_surface_stress_averaged_over_directions_N_per_m": 1.0, "outer_atoms_move_out_from_slab_middle_A": {"Pd": -0.34, "Si": -0.15, "Ca": 0.0}}, "ground_state": {"method": "r²SCAN", "program": "dft", "energy_above_hull_meV_per_atom": 7, "magnetic_order": "none"}, "notes_on_the_results": {"notes": ["Another cut of this face gives 1.11 J/m².", "The remaining notes are on the crystal's structure and ground state.", "Learned potentials relaxed some other structures of this formula and put them higher, and DFT didn't calculate them, so one may still be lower."]}, "run_times": {"this_property": ["The learned potential PET-OMat, first guess at the structure, which DFT may not use (12 atoms): 10 s on 4 vCPUs (AMD EPYC).", "The learned potential PET-OMat, screening and relaxations of candidate slabs, 3 runs (at most 112 atoms): from 44 s (1 face) to 3.8 min (16 faces) on 16 vCPUs (AMD EPYC), summing to 5.3 min.", "r²SCAN relaxation in a fixed cell, 5 runs (24 atoms, cell with vacuum, 5 steps): from 28 s to 51 s (both of those: 35 k-points) on 16 vCPUs (AMD EPYC), summing to 3.1 min.", "r²SCAN single point, 8 runs: from 24 s (12 atoms, 910 k-points) to 69 s (24 atoms, 80 k-points, cell with vacuum) on 16 vCPUs (AMD EPYC), summing to 5.4 min.", "Together these used 3.7 vCPU-hours.", "These runs were for 5 cuts of its faces together."]}}